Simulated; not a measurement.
{"formula": "Sr2SiSe4", "space_group": "Ama2", "property": "spin–orbit splittings at the band edges", "method": {"name": "r²SCAN with spin–orbit coupling", "program": "dft", "known_error": "In our tests on 11 semiconductors with no atom heavier than tellurium, r²SCAN's split-off energies were typically 5% under the measured ones (in Carrier and Wei, arXiv:cond-mat/0403409), while its gaps are usually too narrow, and its spin splittings have had only one test against measurement (Sakano et al., arXiv:1205.3005)."}, "notes": ["The bands, and so the gap, were made self-consistent with spin–orbit coupling, with no atom moved.", "Coordinates of k are in the reciprocal axes of the conventional cell.", "The remaining notes are on the crystal's structure and ground state.", "The gap in r²SCAN+rVV10 is typically 20 to 30% too narrow, by our tests."], "structure": {"cell": {"a": 10.167, "b": 10.503, "c": 7.4}, "sites": [["Sr", "4a", 0, 0, 0], ["Sr", "4b", 0.25, 0.1908, 0.4417], ["Si", "4b", 0.25, 0.2733, 0.9589], ["Se", "4b", 0.25, 0.0815, 0.8123], ["Se", "4b", 0.25, 0.4267, 0.7387], ["Se", "8c", 0.0653, 0.2844, 0.1328]], "relaxed_in": "r²SCAN+rVV10", "starting_structure": "a calculated one, made by putting other elements into a structure from the Materials Project or the Crystallography Open Database and relaxing it with the learned potential PET-OMat"}, "values": {"r²SCAN_gap_without_the_coupling_eV": 2.94, "r²SCAN_gap_with_the_coupling_eV": 2.91, "valence_top_at": "near k = (0, 0.98, 0)", "conduction_bottom_at": "near k = (0, 0.98, 0)", "valence_spin_splitting_meV": 3, "valence_spin_splitting_coefficient_α_eV_Å": 0.12, "conduction_spin_splitting_meV": 0, "conduction_spin_splitting_coefficient_α_eV_Å": "under 0.05"}, "ground_state": {"method": "r²SCAN+rVV10", "program": "dft", "energy_above_hull_meV_per_atom": 10, "magnetic_order": "none"}, "notes_on_the_results": {"notes": ["Without the coupling, neither edge is a threefold level that lies clear of the other bands, so no split-off energy is given.", "Spins at the valence edge: the band's two branches lie 3.1 meV apart. The edge lies 0.012 Å⁻¹ from the zone-boundary point k = (0, 1, 0), where time reversal makes them meet, and 1.0 meV higher than the band there. Near that point they part by 2αk, with a linear coefficient α of 0.12 eV Å along [0 1 0], 0.06 along [1 0 0], and next to nothing at right angles to both. The spins mix Rashba's pattern with Dresselhaus's. Their component along any one axis makes up at most 89% of their squared length, with each direction of k weighted by its splitting squared. But the spin–orbit field that splits the branches keeps less to one axis than the spins do, since they follow it more fully along some axes than along others. The field's share, which is the largest α² over the sum of α² along α's three principal axes, is 81%, and counts as the overall share. Rashba's pattern makes up 18% of the spins' squared length, with the same weights.", "Spins at the conduction edge: the band's two branches lie within 1 meV of each other. Near the zone-boundary point k = (0, 1, 0) they have no splitting that is linear in k, or one with a coefficient under 0.05 eV Å. The fit gives about 0.018, which is too small to be resolved here.", "The remaining notes are on the crystal's structure and ground state.", "The crystal lies 10 meV per atom above another structure of this formula, one from our own calculations in space group P2_1."]}, "run_times": {"this_property": ["r²SCAN single point, 2 runs (14 atoms): 23 s (32 k-points) and 39 s (96 k-points) on 4 vCPUs (AMD EPYC).", "r²SCAN single point with band energies (14 atoms, 32 k-points, bands at 54 k-points): 16 s on 16 vCPUs (AMD EPYC).", "r²SCAN single point with band energies (14 atoms, 32 k-points, bands at 4 k-points): 27 s on 4 vCPUs (AMD EPYC).", "r²SCAN+SOC single point with band energies (14 atoms, 32 k-points, with a search for the band edges over many further k-points): 1.7 min on 16 vCPUs (AMD EPYC).", "Together these used 37 vCPU-minutes."]}}